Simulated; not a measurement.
{"formula": "LiTlReBr6", "space_group": "P-31c", "property": "magnetic ground state among collinear orders", "method": {"name": "r²SCAN+rVV10", "program": "dft", "known_error": "On insulators without a U in our tests, it told rightly whether a magnet has a net moment or is an antiferromagnet in 124 of 135, missed measured ordered moments by 0.4 μB on average, and gave an order to 9 of 22 that really have none. Its competing phases and elements may have used any of our builds. Put on one zero, their energies agreed within 0.13 meV per atom in nine of ten, but about one magnetic run in fifty ended in another state."}, "notes": ["The moments are spins alone, and a site's is that within a sphere whose radius is about 0.4 of its atom's shortest bond. That holds only a third to three quarters of a 4d or 5d ion's spin.", "The values with spin–orbit coupling rest on a further run, with no atom moved and the spins started along c. All the others leave it out.", "Without a U, the gap in r²SCAN+rVV10 of a compound with moments on an open d shell can be several times too narrow.", "With spin–orbit coupling a gap in r²SCAN+rVV10 is usually too narrow, so it needn't be nearer the real one than the gap without.", "The magnetic orders were compared without spin–orbit coupling, which is strong on Re, and can change which is lowest."], "caution": "Some of these results are doubtful; see the notes after them.", "values": {"magnetic_order": "antiferromagnetic", "kind_of_order_is_decided_in_this_method": true, "net_moment_μB_per_formula_unit": 0.0, "site_moments_μB": {"Re": [1.95, -1.95], "Br": [0.04, -0.04]}, "with_spin_orbit": {"sizes_of_spin_moments_μB": {"Re": 1.9}}, "without_it_on_the_same_k_points": {"sizes_of_spin_moments_μB": {"Re": 1.95}}, "list_of_orders": [{"order": "the ground state's order (spins opposed in 2/3 of the Re–Re pairs at 6.78 Å and 1/3 at 8.02 Å)", "energy_meV_per_magnetic_atom": -9.9}, {"order": "spins opposed in 2/3 of the Re–Re pairs at 6.78 Å and half at 8.02 Å", "energy_meV_per_magnetic_atom": -9.2}, {"order": "spins opposed in 2/3 of the Re–Re pairs at 6.78 Å and 2/3 at 8.02 Å", "energy_meV_per_magnetic_atom": -8.4}, {"order": "spins opposed in none of the Re–Re pairs at 6.78 Å and all at 8.02 Å", "energy_meV_per_magnetic_atom": -6.6}, {"order": "parallel spins", "energy_meV_per_magnetic_atom": 0}]}, "structure": {"cell": {"a": 6.783, "c": 13.984}, "sites": [["Li", "2c", "1/3", "2/3", 0.25], ["Tl", "2b", 0, 0, 0], ["Re", "2d", "2/3", "1/3", 0.25], ["Br", "12i", 0.0195, 0.378, 0.6452]], "relaxed_in": "r²SCAN+rVV10", "starting_structure": "a calculated one from the Alexandria database"}, "ground_state": {"method": "r²SCAN+rVV10", "program": "dft", "energy_above_hull_meV_per_atom": 60}, "notes_on_the_results": {"notes": ["By their coarse meshes of k-points, the list's energies can be several meV off.", "Spins are opposed in 2/3 of the Re–Re pairs at 6.78 Å and in 1/3 at 8.01 Å. The spins form (100) layers 2.0 to 3.9 Å apart, two up and two down. With its spins parallel, the net moment is 3.00 μB per formula unit, which counts the spin outside the spheres too.", "This is the lowest state found from seven collinear starts. The list's distances and energies, per Re, are from rougher runs with fewer k-points, on the structure relaxed from parallel spins. With the two compared states relaxed and with the full k-points, this state lies 10.0 meV per Re below parallel spins. The list leaves out further states, from −3.4 up.", "The ground state's band edges weren't searched for again with spin–orbit coupling, so its gap with that may be too wide."]}}